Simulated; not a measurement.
{"formula": "Ba2WO3F4", "space_group": "Cc", "property": "a calculation that gave no result", "of": {"calculation": "a search for hops corrected by DFT", "settings": {"ion": "F", "by": "interstitial", "directions": 3}}, "method": {"name": "a search for hops corrected by DFT, for the crystal as relaxed in r²SCAN", "program": "UPET 0.3.1, and the DFT code"}, "notes": ["The remaining notes are on the crystal's structure and ground state.", "In a wide-gap oxide of Ti, V, Nb, Ta, Mo or W, the gap in r²SCAN is typically 0 to 15% below the measured edge of absorption, by our tests.", "With spin–orbit coupling a gap in r²SCAN is usually too narrow, so it needn't be nearer the real one than the gap without."], "structure": {"cell": {"a": 11.481, "b": 9.438, "c": 7.186, "beta": 126.06}, "sites": [["Ba", "4a", 0, 0.1181, 0], ["Ba", "4a", 0.2076, 0.3246, 0.6716], ["W", "4a", 0.3827, 0.031, 0.5483], ["O", "4a", 0.0583, 0.4077, 0.1783], ["O", "4a", 0.2833, 0.1835, 0.3929], ["O", "4a", 0.3674, 0.0607, 0.7919], ["F", "4a", 0.0022, 0.1507, 0.3785], ["F", "4a", 0.1886, 0.0834, 0.893], ["F", "4a", 0.32, 0.4628, 0.0567], ["F", "4a", 0.4619, 0.1664, 0.1905]], "relaxed_in": "r²SCAN", "starting_structure": "a calculated one from the Materials Project"}, "ground_state": {"method": "r²SCAN", "program": "dft", "energy_above_hull_meV_per_atom": 0, "magnetic_order": "none"}, "notes_on_the_results": {"notes": ["No barrier is given for interstitial F in all three directions, since one candidate hop's saddle wasn't reached or wasn't sought, and the learned potential's rough energy halfway along it, 0.38 eV in this supercell, leaves open that this hop gives a lower path, once 0.31 eV is allowed for that energy's error. The search ran in the learned potential PET-MAD, in a supercell of 60 atoms that repeats every 9.3 Å, with the crystal's lattice held. The interstitial is made by adding F⁻, against a uniform background charge. As the potential relaxes it in this supercell, without DFT, the interstitial can rest in several forms. Form A is at (0.68, 0.16, 0.54), with 3 Ba at 2.61 to 2.98 Å, 2 O at 2.65 to 2.70 Å and 3 F at 2.48 to 2.83 Å. Form B, which is 0.53 eV higher, is spread out, with 3 F atoms off their sites in place of 2, whose sites span 3.21 Å. Form C, which is 0.63 eV higher, is a pair of F atoms 2.34 Å apart that share one F1 site. Form D, which is 0.69 eV higher, is a pair of F atoms 2.24 Å apart that share one F2 site. In r²SCAN, form A is the lowest, and form B is 0.57 eV higher. Energies are counted from the interstitial's lowest form, and the potential's values, in the same supercell, are in brackets. Those values, all of the potential's other figures below and the lengths of the hops come from structures that the potential relaxed and DFT didn't. The interstitial's hops calculated in r²SCAN are one from form A to form A, in which 2 atoms move together, by 3.60 and 1.91 Å, with its saddle at 0.54 eV (0.58); one from form A to form A, in which 2 atoms move together, by 3.14 and 2.30 Å, at 0.58 eV (0.61). For the lowest interstitial and the saddle at 0.54 eV, DFT's energy is that of a structure which the potential relaxed and DFT didn't. The potential's own energies, on structures that it relaxed and DFT didn't, give 0.61 eV in this supercell. Taken as they stand, DFT's give a path in all three directions at 0.58 eV. That figure is at best an upper limit, and doesn't count as a value. In the supercell the potential has 0.58 eV for the saddle that limits its own easiest path, and on the same structures, with no atom moved, a second potential, PET-OMat, has 0.57 eV."]}, "run_times": {"this_calculation": ["The learned potential PET-MAD, relaxations and nudged elastic bands for an interstitial's hops, then single points of the smaller cell in PET-OMat (61 atoms, at least 10 paths, minima and saddles relaxed again with 301 atoms): 2.6 h on 16 vCPUs (AMD EPYC).", "The learned potential PET-MAD, finite-difference Hessian to precondition DFT's steps, 4 runs (61 atoms): 37 to 40 s each on 4 vCPUs (Intel Xeon), summing to 2.6 min.", "r²SCAN single point, 6 runs (61 atoms, 1 k-point, charged cell): 20 to 35 s each on 4 vCPUs (Intel Xeon), summing to 2.4 min.", "Together these used 42 vCPU-hours."]}}